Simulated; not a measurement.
{"formula": "K3NaRh2O6", "space_group": "C2/m", "property": "Bader charges", "method": {"name": "r²SCAN, with Bader's analysis of the density", "program": "our DFT code", "known_error": "In our tests on over 100 crystals, our DFT code's and VASP's mean charges of an element differed by 0.01 e in the median, and by about 0.3 e at most, in perchlorates, where our DFT code's match a calculation with all the electrons."}, "notes": ["A Bader charge is not an oxidation state: in a salt it's usually smaller, and in an alloy it also counts how the atoms share the space.", "Our own script averages the atoms' charges, and gives any maximum of the density on a bond between two like atoms of a non-metal or metalloid to those atoms.", "Electrons between the atoms, as in an electride, count as an atom's unless the density has a maximum there.", "The remaining notes are on the crystal's structure and ground state.", "Without a U, r²SCAN can turn an insulating oxide or halide with moments into a metal.", "r²SCAN can give a metal moments that are too large, or that the real one lacks, and can choose the wrong order."], "caution": "The crystal's structure or ground state is in some doubt; see the notes after the results.", "values": {"mean_charges_e": {"K": 0.82, "Na": 0.86, "Rh": 1.53, "O": -1.06}, "mean_basin_volumes_Å3": {"K": 16.4, "Na": 7.3, "Rh": 11.8, "O": 12.7}}, "structure": {"cell": {"a": 5.533, "b": 9.581, "c": 6.18, "beta": 107.49}, "sites": [["K", "2a", 0, 0, 0], ["K", "4g", 0, 0.3418, 0], ["Na", "2d", 0, 0.5, 0.5], ["Rh", "4h", 0, 0.1669, 0.5], ["O", "4i", 0.1888, 0, 0.6763], ["O", "8j", 0.2464, 0.3139, 0.6794]], "relaxed_in": "r²SCAN", "starting_structure": "a calculated one from the Open Quantum Materials Database"}, "ground_state": {"method": "r²SCAN", "program": "our DFT code", "energy_above_hull_meV_per_atom": 3, "magnetic_order": "antiferromagnetic", "kind_of_order_is_decided_in_this_method": false}, "notes_on_the_results": {"notes": ["The remaining notes are on the crystal's structure and ground state.", "The magnetic order is undecided, since the lowest states are too close to rank with confidence.", "The ground state leaves out spin–orbit coupling, which is strong on Rh, and can change or remove the moments, and with them the order and any gap."]}, "run_times": {"this_property": ["Our DFT code, r²SCAN single point with Bader charges (24 atoms, 324 k-points, spin-polarised): 56 s on 16 vCPUs (Intel Xeon)."]}}